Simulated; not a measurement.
{"material": "amorphous SiO₂/largely crystalline HfO₂ with an oxide layer of 50% Dy and 50% Ge", "family": "dipole layers between amorphous silica and largely crystalline hafnia", "design": {"dopant": "Ge", "codopant": "Dy", "share": 50}, "added_cations_1e14_per_cm2": {"Dy": 3.63, "Ge": 3.63}, "method": "Learned potentials made this structure. NEP89 quenched the two films, and PET-MAD relaxed them, and then, with every mass set to 25 u, melted the middle of the stack at 5000 K, held it at 3200 K for 4.5 ps, cooled it to 1400 K in 9 ps and then to 100 K, and relaxed it. r²SCAN in our DFT code at 500 eV (PAW, Γ point, dipole correction) then relaxed it for up to 12 steps, towards 0.12 eV/Å. Atoms tagged 0 stayed where the potentials put them, and those tagged 2 moved as one body. The undoped stacks' and crystalline oxides' values were calculated beforehand in our DFT code, with the same PAW files. A threshold shift is the vacuum step of a blank, which is the same stack with a layer of HfO₂, less this stack's. The learned potential is poor for open 4f shells, so it melted Y in place of Dy, and only the DFT relaxation tells the two apart. There Dy is trivalent, with its 4f electrons held in the core, so their levels are left out of the gap.", "check_against_measurements": "This method missed its check: for six elements, differences between mean shifts were 0.32 V off, where 0.25 was allowed and predicting no change gives 0.44. That supports a large change's direction, and not its size. The other quantities are unchecked. Measured with Dy alone, in other stacks: about −0.25 V from a 1 nm cap, of which an unknown share reached the interface (Van Elshocht et al., Journal of Vacuum Science and Technology B 27, 209, 2009). No measured shift was compared for Ge.", "limits": "There is no silicon channel, gate metal or fixed charge, and the layer was put at the interface by hand. The potentials have no explicit long-range electrostatics. PET-MAD's energies favour large dipoles more than r²SCAN's do, so it probably exaggerates differences between layers. The slab's free faces can set its gap. The melt's height is fixed by an assumed volume for each oxide, which the added thickness mostly repeats.", "note": "This is one small glass. Its step scatters from glass to glass by 0.6 to 1.2 V, depending on the layer, so only the mean of many is a prediction. A state's shares are as our DFT code divides it among the atoms, and another division would give other shares.", "caution": "Some of these results are doubtful; see the notes after them.", "zero_of_the_shifts": "The blank only adds HfO₂ to HfO₂, which should shift nothing, yet its vacuum step lies 0.26 ± 0.05 V from that of the stack with no layer, for an unknown cause. So the zero of these shifts is unsure by about that much, and those from the blank were mostly more negative than the measured ones. This layer's mean shift is negative from the blank and positive from the stack with no layer, so the calculation doesn't show which way it moves a threshold.", "threshold_shift_of_all_cells_V": {"mean": -0.188, "standard_error": 0.068, "cells": 127, "mean_from_the_stack_with_no_layer": 0.074}, "r2SCAN": {"vacuum_step_hafnia_less_silica_eV": -1.932, "slab_gap_eV": 3.713, "highest_filled_state_shares": {"Si": 0.01, "O": 0.95, "Hf": 0.01, "Dy": 0.02, "Ge": 0.01}, "lowest_empty_state_shares": {"Si": 0.0, "O": 0.47, "Hf": 0.52, "Dy": 0.0, "Ge": 0.01}, "threshold_shift_V": 0.392, "largest_force_left_eV_per_angstrom": 0.118, "dopants": {"Dy": {"effective_coordination_number": 5.67, "oxygen_bond_angstrom": 2.276, "share_of_its_oxygens_on_Si": 0.36, "share_of_its_oxygens_on_Hf": 0.64}, "Ge": {"effective_coordination_number": 3.86, "oxygen_bond_angstrom": 1.764, "share_of_its_oxygens_on_Si": 0.13, "share_of_its_oxygens_on_Hf": 0.73}}, "Si_O_Si_bridges": 42, "oxygens_on_one_Si": 12, "O_O_bonds": 0}, "structure_from_the_learned_potentials": {"cell_angstrom": [10.5, 10.5, 30.0], "elements": "Si O Si O O O O Si Si Si O Si Si O O O O O Si O O O Si Si O O Si O O Si Si O Si O O O O O Si O O Si O O O O O Si Si O O O O Si Si O O O O O O Si Si O O O O Si O Si O O O Hf Hf O Hf Hf O Hf Hf O O O O O O O O O Hf Hf Hf O O O O O O O Hf Hf Hf Hf O O O O Hf O O O Hf O O Hf O O O O O Hf O O O O O Hf O O O O Hf O Hf Hf Hf Hf O O O O O Hf Dy O O O Ge Dy O O O O Dy Ge O O Ge O Ge O O Dy O O", "tags": "1111100100001101100111010101011000010011100001010010110000011100101110112221112112112111112221111212111212121111121222121121221211121111121112211111111111111111111111", "positions_angstrom": [[6.446, 6.676, 10.01], [10.487, 0.61, 12.62], [2.341, 5.665, 14.691], [5.506, 0.839, 17.101], [7.102, 0.24, 9.876], [4.228, 0.771, 6.272], [3.615, 0.023, 8.627], [0.701, 5.626, 10.007], [8.544, 1.323, 6.388], [1.654, 8.799, 6.893], [7.317, 7.693, 6.37], [6.32, 3.353, 6.425], [10.206, 4.35, 12.49], [7.441, 3.205, 10.11], [10.498, 6.438, 8.814], [6.869, 5.618, 11.117], [3.523, 4.507, 14.473], [3.289, 8.769, 6.724], [4.272, 9.977, 7.242], [6.487, 8.056, 10.971], [2.284, 6.76, 15.864], [10.109, 5.127, 11.074], [1.027, 1.058, 6.104], [5.964, 2.955, 9.484], [3.034, 5.487, 8.289], [5.291, 1.846, 10.491], [7.544, 6.204, 7.012], [1.582, 6.801, 10.741], [8.376, 9.32, 8.253], [6.255, 0.715, 11.153], [8.336, 2.613, 11.302], [3.107, 3.1, 7.399], [0.102, 6.146, 7.234], [7.594, 2.522, 5.84], [7.888, 10.376, 5.973], [9.757, 2.194, 10.65], [9.104, 5.886, 6.705], [1.35, 9.315, 8.434], [2.424, 0.819, 16.169], [9.711, 10.277, 10.176], [1.016, 3.419, 12.703], [2.081, 4.222, 7.934], [1.308, 1.248, 7.709], [0.946, 4.78, 6.926], [2.177, 1.953, 5.326], [1.206, 4.51, 15.088], [8.712, 1.345, 8.033], [5.356, 8.493, 12.088], [7.343, 9.203, 6.973], [6.665, 4.953, 6.432], [7.466, 1.411, 12.066], [1.139, 9.95, 5.846], [5.418, 10.124, 11.99], [4.048, 5.463, 9.567], [8.544, 0.18, 9.157], [5.803, 9.532, 7.364], [6.145, 2.661, 7.903], [0.892, 7.412, 6.584], [7.179, 6.339, 8.591], [8.751, 3.546, 12.55], [1.333, 4.195, 9.418], [0.107, 0.826, 11.052], [2.012, 0.276, 8.821], [4.918, 3.121, 5.588], [2.234, 6.428, 13.26], [10.025, 1.533, 5.744], [1.589, 0.782, 10.312], [2.824, 6.693, 11.784], [4.978, 4.186, 9.464], [3.613, 2.255, 6.098], [4.911, 6.805, 9.459], [5.086, 6.316, 15.855], [2.109, 9.754, 22.825], [9.115, 8.082, 23.956], [0.376, 5.646, 22.347], [0.5, 6.264, 20.375], [9.147, 2.772, 21.705], [9.167, 1.918, 17.578], [9.124, 4.656, 22.853], [3.682, 2.984, 18.735], [5.717, 7.394, 19.952], [7.366, 6.837, 24.084], [7.411, 3.894, 17.218], [7.344, 1.027, 21.353], [5.613, 1.69, 23.53], [9.124, 2.995, 19.58], [7.264, 7.972, 16.148], [2.32, 4.52, 18.76], [5.781, 2.68, 14.842], [9.911, 6.796, 15.912], [3.856, 0.355, 23.363], [7.357, 0.354, 23.374], [5.612, 8.091, 23.949], [5.377, 10.186, 19.623], [3.885, 1.421, 21.631], [8.941, 2.068, 15.614], [3.814, 3.874, 21.179], [3.868, 9.277, 24.666], [7.367, 3.728, 21.302], [9.116, 1.686, 23.546], [1.061, 0.332, 19.725], [2.196, 2.97, 14.237], [4.298, 9.921, 17.882], [3.876, 5.649, 22.346], [3.82, 6.664, 20.448], [2.115, 1.69, 23.528], [0.342, 8.974, 20.466], [2.104, 7.183, 22.149], [0.26, 4.407, 19.141], [5.604, 2.954, 19.592], [7.418, 6.225, 20.445], [9.885, 8.222, 18.164], [2.191, 2.765, 21.806], [5.626, 4.663, 22.843], [2.039, 2.152, 19.867], [0.355, 0.352, 23.373], [5.606, 7.182, 22.143], [3.865, 6.835, 24.086], [6.722, 0.082, 14.573], [0.361, 9.272, 24.674], [9.873, 9.433, 15.647], [7.256, 4.434, 19.151], [7.355, 9.275, 24.674], [1.885, 7.329, 18.285], [2.125, 4.66, 22.844], [0.366, 6.831, 24.093], [4.357, 3.972, 17.164], [7.381, 5.647, 22.345], [0.39, 3.798, 21.241], [7.908, 0.72, 18.559], [3.608, 1.17, 15.002], [5.614, 9.755, 22.814], [5.914, 4.346, 15.821], [1.285, 1.746, 15.513], [0.793, 8.146, 16.756], [9.268, 7.512, 19.848], [5.498, 2.782, 21.69], [2.112, 8.086, 23.954], [4.727, 8.006, 18.33], [2.696, 9.681, 19.463], [0.268, 1.216, 21.498], [9.118, 7.179, 22.148], [9.109, 9.75, 22.828], [2.046, 7.859, 20.173], [3.672, 6.117, 17.656], [7.517, 8.739, 20.035], [3.826, 7.984, 11.814], [2.142, 9.763, 16.527], [7.071, 10.482, 19.839], [9.376, 4.575, 15.621], [9.109, 5.588, 18.853], [5.745, 5.707, 18.785], [0.145, 0.734, 18.108], [3.036, 1.321, 17.625], [8.862, 0.428, 14.151], [8.804, 8.059, 15.317], [3.552, 5.392, 11.132], [5.797, 7.806, 13.531], [5.684, 7.909, 15.363], [4.657, 9.161, 15.937], [5.509, 1.017, 15.361], [10.356, 3.614, 17.393], [9.848, 5.456, 13.584], [7.825, 6.279, 12.904], [7.384, 5.22, 14.746], [8.554, 8.232, 13.61]]}, "structure_after_r2SCAN": {"cell_angstrom": [10.5, 10.5, 30.0], "elements": "Si O Si O O O O Si Si Si O Si Si O O O O O Si O O O Si Si O O Si O O Si Si O Si O O O O O Si O O Si O O O O O Si Si O O O O Si Si O O O O O O Si Si O O O O Si O Si O O O Hf Hf O Hf Hf O Hf Hf O O O O O O O O O Hf Hf Hf O O O O O O O Hf Hf Hf Hf O O O O Hf O O O Hf O O Hf O O O O O Hf O O O O O Hf O O O O Hf O Hf Hf Hf Hf O O O O O Hf Dy O O O Ge Dy O O O O Dy Ge O O Ge O Ge O O Dy O O", "tags": "1111100100001101100111010101011000010011100001010010110000011100101110112221112112112111112221111212111212121111121222121121221211121111121112211111111111111111111111", "positions_angstrom": [[6.444, 6.779, 9.982], [10.521, 0.875, 12.597], [2.436, 6.254, 14.702], [5.595, 1.477, 17.099], [7.09, 0.313, 9.836], [4.228, 0.771, 6.272], [3.615, 0.023, 8.627], [0.71, 5.634, 9.994], [8.544, 1.323, 6.388], [1.654, 8.799, 6.893], [7.317, 7.693, 6.37], [6.32, 3.353, 6.425], [10.214, 4.528, 12.49], [7.514, 3.395, 10.066], [10.498, 6.438, 8.814], [6.87, 5.791, 11.152], [3.666, 5.132, 14.561], [3.289, 8.769, 6.724], [4.272, 9.977, 7.242], [6.504, 8.202, 10.91], [2.381, 7.404, 15.819], [10.063, 5.16, 11.015], [1.027, 1.058, 6.104], [6.031, 3.102, 9.456], [3.034, 5.487, 8.289], [5.349, 2.035, 10.483], [7.544, 6.204, 7.012], [1.565, 6.837, 10.712], [8.376, 9.32, 8.253], [6.302, 0.884, 11.105], [8.435, 2.751, 11.213], [3.107, 3.1, 7.399], [0.102, 6.146, 7.234], [7.594, 2.522, 5.84], [7.888, 10.376, 5.973], [9.807, 2.284, 10.51], [9.104, 5.886, 6.705], [1.35, 9.315, 8.434], [2.505, 1.542, 16.204], [9.689, 10.328, 10.22], [1.13, 3.78, 12.732], [2.081, 4.222, 7.934], [1.308, 1.248, 7.709], [0.946, 4.78, 6.926], [2.177, 1.953, 5.326], [1.3, 5.108, 15.059], [8.712, 1.345, 8.033], [5.36, 8.716, 11.983], [7.343, 9.203, 6.973], [6.665, 4.953, 6.432], [7.536, 1.573, 11.969], [1.139, 9.95, 5.846], [5.413, 10.333, 11.923], [4.072, 5.57, 9.537], [8.544, 0.18, 9.157], [5.803, 9.532, 7.364], [6.145, 2.661, 7.903], [0.892, 7.412, 6.584], [7.179, 6.339, 8.591], [8.925, 3.492, 12.587], [1.352, 4.206, 9.429], [0.114, 0.922, 11.02], [2.012, 0.276, 8.821], [4.918, 3.121, 5.588], [2.275, 6.847, 13.205], [10.025, 1.533, 5.744], [1.593, 0.797, 10.298], [2.849, 6.887, 11.703], [5.066, 4.346, 9.42], [3.613, 2.255, 6.098], [4.915, 6.928, 9.404], [5.212, 6.999, 15.883], [2.239, 10.708, 22.802], [9.245, 9.036, 23.933], [0.506, 6.6, 22.324], [0.64, 7.146, 20.344], [9.285, 3.704, 21.69], [9.27, 2.743, 17.615], [9.254, 5.61, 22.83], [3.798, 3.763, 18.746], [5.856, 8.361, 19.922], [7.495, 7.791, 24.06], [7.524, 4.688, 17.232], [7.409, 1.908, 21.326], [5.743, 2.644, 23.507], [9.294, 3.811, 19.601], [7.406, 8.659, 15.98], [2.456, 5.336, 18.764], [5.9, 3.308, 14.898], [10.047, 7.492, 15.76], [3.986, 1.309, 23.34], [7.487, 1.308, 23.351], [5.742, 9.045, 23.926], [5.516, 10.73, 19.623], [4.015, 2.35, 21.597], [9.058, 2.869, 15.65], [3.951, 4.807, 21.18], [3.997, 10.231, 24.643], [7.499, 4.661, 21.275], [9.245, 2.64, 23.523], [1.191, 1.185, 19.727], [2.349, 3.574, 14.261], [4.361, 10.596, 17.798], [4.005, 6.603, 22.323], [3.958, 7.593, 20.429], [2.244, 2.644, 23.505], [0.459, 9.833, 20.382], [2.234, 8.137, 22.126], [0.404, 5.231, 19.138], [5.711, 3.76, 19.6], [7.55, 7.18, 20.421], [9.988, 8.971, 18.059], [2.33, 3.715, 21.794], [5.756, 5.617, 22.82], [2.119, 3.038, 19.873], [0.484, 1.306, 23.35], [5.736, 8.136, 22.12], [3.995, 7.789, 24.063], [6.848, 0.745, 14.552], [0.491, 10.226, 24.651], [9.965, 10.123, 15.466], [7.368, 5.328, 19.13], [7.485, 10.229, 24.651], [2.018, 8.145, 18.22], [2.254, 5.614, 22.821], [0.496, 7.785, 24.069], [4.499, 4.726, 17.21], [7.51, 6.601, 22.322], [0.523, 4.716, 21.263], [7.913, 1.628, 18.549], [3.692, 1.853, 15.028], [5.744, 10.709, 22.791], [6.001, 5.024, 15.798], [1.347, 2.404, 15.515], [0.874, 8.851, 16.667], [9.406, 8.376, 19.806], [5.632, 3.722, 21.679], [2.241, 9.04, 23.931], [4.858, 8.744, 18.222], [2.835, 10.523, 19.457], [0.373, 2.102, 21.475], [9.248, 8.133, 22.125], [9.239, 10.704, 22.805], [2.178, 8.705, 20.103], [3.804, 6.869, 17.648], [7.744, 9.652, 20.04], [3.861, 8.17, 11.661], [2.285, 10.483, 16.581], [7.154, 11.336, 19.841], [9.464, 5.279, 15.618], [9.231, 6.394, 18.875], [5.859, 6.552, 18.837], [0.22, 1.511, 18.13], [3.121, 2.111, 17.625], [8.949, 1.276, 14.133], [8.926, 8.732, 15.099], [3.599, 5.553, 11.121], [5.831, 8.19, 13.474], [5.794, 8.549, 15.277], [4.773, 9.841, 15.81], [5.613, 1.636, 15.352], [10.49, 4.411, 17.417], [9.791, 5.71, 13.466], [7.872, 6.75, 12.804], [7.46, 5.85, 14.713], [8.652, 8.679, 13.409]]}, "notes_on_the_results": {"known_limit": "Where our DFT code holds a lanthanide's 4f shell in the core, it uses pslibrary's PAW files with an added f projector. That projector was set by agreement with VASP, so a repeat in VASP isn't wholly independent. "}, "run_times": ["melt and quench of 2 cells with the learned potential PET-MAD, 64 runs (166 atoms): 1,964 to 5,375 s each on 4 vCPUs (AMD EPYC, Intel Xeon).", "r²SCAN relaxation in our DFT code, 128 runs (166 atoms): 105 to 1,311 s each on 16 vCPUs (AMD EPYC, Intel Xeon).", "HSE06 single point in our DFT code, 4 runs (166 atoms): 472 to 553 s each on 16 vCPUs (AMD EPYC)."]}